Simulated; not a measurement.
{"formula": "Cu3Au2", "space_group": "Immm", "property": "optical response and colour of a metal", "method": {"name": "r²SCAN", "program": "dft", "known_error": "In our tests on 21 metals, its reflectance near 633 nm missed the measured one by 4 percentage points in the median, but by 19 to 28 in copper, TiN and AuAl₂, and in an earlier test by 38 in VN."}, "notes": ["The spectrum is that of independent particles, without local fields or spin–orbit coupling. The free electrons' damping isn't calculated, but taken as 0.1 eV. The transitions between bands are smeared by 0.1 eV, and their lifetimes, which would smooth peaks and dips, are left out.", "A reflectance is a flat surface's at normal incidence, and the colour is that of its mirror reflection in daylight. They and ε are means over polarisations. The film is free-standing and has that mean ε, and the sunlight is AM1.5G. The sphere is far smaller than the wavelength, and a value for a range is a mean over photon energy.", "r²SCAN puts the filled d bands of Cu and Au too high, so any transitions from them begin too low, in a true metal by some tenths of an eV.", "The lowest plasmon is taken as the first energy at which ε₁ rises through zero with an ε₂ under 2, or under 5 if that zero is sharp."], "values": {"unscreened_plasma_energy_of_free_electrons_eV": 7.72, "least_unscreened_plasma_energy_over_polarisations_eV": 7.54, "polarisation_of_plasmon_and_onset": "none, as they are those of the mean ε", "lowest_plasmon_eV": null, "interband_onset_eV": null, "reflectance_percent": {"450 nm": 57, "550 nm": 64, "633 nm": 70, "650 nm": 71}, "permittivity_at_633_nm": {"ε1": -10, "ε2": 9.4}, "interband_ε2": {"0.5 eV": 63, "0.75 eV": 42, "1 eV": 15, "1.25 eV": 7.8, "1.5 eV": 4.6, "2 eV": 8.8, "3 eV": 6.5, "5 eV": 4.8}, "plasmonic_quality_−ε1/ε2_at_633_nm": 1.1, "colour_CIELAB": {"L*": 84, "a*": 1, "b*": 6, "C*": 7}, "sunlight_absorbed_by_an_opaque_piece_percent": 22, "daylight_through_a_10_nm_film_percent": 37, "width_of_hyperbolic_range_eV": 0.0, "absorption_of_a_small_sphere_in_water_um2_per_um3": {"400 to 700 nm": 28, "700 to 1350 nm": 2.1}, "mean_interband_ε2_from_800_to_2500_nm": 24}, "structure": {"cell": {"a": 2.765, "b": 3.442, "c": 14.77}, "sites": [["Cu", "2a", 0, 0, 0], ["Cu", "4i", 0, 0, 0.4158], ["Au", "4i", 0, 0, 0.185]], "relaxed_in": "r²SCAN", "starting_structure": "a calculated one from the Alexandria database"}, "ground_state": {"method": "r²SCAN", "program": "dft", "energy_above_hull_meV_per_atom": 39, "magnetic_order": "none"}, "notes_on_the_results": {"notes": ["The free electrons' plasma energy is 7.72 eV (7.9 along a, 7.5 along b and 7.7 along c). The mean ε₁ first rises through zero at 7.32 eV, but with an ε₂ of 3.4 that is too damped to count as a plasmon. With such a loss a zero counts only if its width is under a fifth of its energy, and this one's width is more than that energy. The mean ε has no plasmon up to 23 eV.", "Up to 8 eV, the mean ε₂ of the transitions between bands has a local peak of 9.1 at 2.2 eV. It is already over 1 at 0.3 eV, the lowest energy that is looked at, so no onset is given.", "At 633 nm, depending on the polarisation, it reflects 73% along a, 65% along b and 71% along c, a contrast of 7 points by the unrounded values.", "The absorption of a small sphere of it in water has no strong, clear peak between 0.5 and 5 eV, but rises to 82 μm² per μm³ by 5 eV. The sphere's plasmon needs ε₁ near −3.5 and a small ε₂.", "From 7.20 eV to 7.67 eV, ε₁ is negative for one polarisation and positive for another, and that is the widest of several such stretches. But to count as hyperbolic it has to be larger in size than ε₂ in both, and no such range is 0.05 eV wide. Within that stretch it comes nearest at 7.32 eV, where ε is 0.01 + 3.5i along a, −0.20 + 3.5i along b and 0.18 + 3.3i along c.", "The remaining notes are on the crystal's structure and ground state.", "Another structure of this formula, one from OQMD in space group P4/m, lies 30 meV per atom below the crystal."]}, "run_times": {"this_property": ["r²SCAN single point with independent-particle optics (5 atoms, 1,024 k-points, 512-point k-mesh for the optics, 73 bands, k·p interpolation between the k-points): 1.8 min on 4 vCPUs (Intel Xeon)."]}}